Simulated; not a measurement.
{"material": "amorphous SiO₂/largely crystalline HfO₂ with an oxide layer of 75% Ca and 25% P", "family": "dipole layers between amorphous silica and largely crystalline hafnia", "design": {"dopant": "P", "codopant": "Ca", "share": 75}, "added_cations_1e14_per_cm2": {"Ca": 5.44, "P": 1.81}, "method": "Learned potentials made this structure. NEP89 quenched the two films, and PET-MAD relaxed them, and then, with every mass set to 25 u, melted the middle of the stack at 5000 K, held it at 3200 K for 4.5 ps, cooled it to 1400 K in 9 ps and then to 100 K, and relaxed it. r²SCAN at 500 eV (PAW, Γ point, dipole correction) then relaxed it for up to 12 steps, towards 0.12 eV/Å. Atoms tagged 0 stayed where the potentials put them, and those tagged 2 moved as one body. The undoped stacks' and crystalline oxides' values were calculated beforehand in the DFT code, with the same PAW files. A threshold shift is the vacuum step of a blank, which is the same stack with a layer of HfO₂, less this stack's. In trials with P alone, no chain of bonds joined the silica to the hafnia in 3 of 16 cells. The shift of such a cell is that of two separate faces with the oxide between them, and not of a bonded gate stack.", "check_against_measurements": "This method missed its check: for six elements, differences between mean shifts were 0.32 V off, where 0.25 was allowed and predicting no change gives 0.44. That supports a large change's direction, and not its size. The other quantities are unchecked. No measured shift was compared for Ca. No measured shift was compared for P.", "limits": "There is no silicon channel, gate metal or fixed charge, and the layer was put at the interface by hand. The potentials have no explicit long-range electrostatics. PET-MAD's energies favour large dipoles more than r²SCAN's do, so it probably exaggerates differences between layers. The slab's free faces can set its gap. The melt's height is fixed by an assumed volume for each oxide, which the added thickness mostly repeats.", "note": "This is one small glass. Its step scatters from glass to glass by 0.6 to 1.2 V, depending on the layer, so only the mean of many is a prediction. A state's shares are as the DFT code divides it among the atoms, and another division would give other shares.", "zero_of_the_shifts": "The blank only adds HfO₂ to HfO₂, which should shift nothing, yet its vacuum step lies 0.26 ± 0.05 V from that of the stack with no layer, for an unknown cause. So the zero of these shifts is unsure by about that much, and those from the blank were mostly more negative than the measured ones.", "threshold_shift_of_all_cells_V": {"mean": -0.69, "standard_error": 0.088, "cells": 128, "mean_from_the_stack_with_no_layer": -0.425}, "r2SCAN": {"vacuum_step_hafnia_less_silica_eV": -0.538, "slab_gap_eV": 3.889, "highest_filled_state_shares": {"O": 0.96, "Si": 0.0, "Hf": 0.04, "Ca": 0.0, "P": 0.0}, "lowest_empty_state_shares": {"O": 0.45, "Si": 0.0, "Hf": 0.55, "Ca": 0.0, "P": 0.0}, "threshold_shift_V": -0.962, "largest_force_left_eV_per_angstrom": 0.1, "dopants": {"Ca": {"effective_coordination_number": 4.63, "oxygen_bond_angstrom": 2.364, "share_of_its_oxygens_on_Si": 0.25, "share_of_its_oxygens_on_Hf": 0.67}, "P": {"effective_coordination_number": 3.96, "oxygen_bond_angstrom": 1.542, "share_of_its_oxygens_on_Si": 0.0, "share_of_its_oxygens_on_Hf": 0.75}}, "Si_O_Si_bridges": 46, "oxygens_on_one_Si": 4, "O_O_bonds": 0}, "structure_from_the_learned_potentials": {"cell_angstrom": [10.5, 10.5, 29.0], "elements": "O Si O O O O Si O O O Si O O O Si O O Si O Si O Si O O O Si O Si Si O Si Si O O O O Si O O O O O Si O O O O O Si Si Si Si O O O O O O O O Si O O Si Si Si O O Si O Si O O Hf O Hf Hf Hf Hf O Hf O Hf Hf O O Hf O Hf O Hf O Hf O O Hf O O O Hf O Hf O O O O O O O O O O Hf O O O O O O O O O O O Hf Hf Hf O Hf O O Hf O O O O Hf O Hf O Hf O O O O O Ca O O O O O Ca Ca O Ca Ca P O O Ca O P", "tags": "0101000010011010010001010111010000100011110111101101010110111110100100111122112212211212121122221111122122211221212221111222122111121211122221211111111111111111111", "positions_angstrom": [[2.121, 7.28, 5.169], [6.734, 9.309, 9.668], [10.264, 1.556, 7.904], [1.815, 10.106, 14.189], [2.691, 8.242, 7.658], [8.355, 8.876, 6.724], [4.831, 10.38, 6.053], [0.05, 10.174, 5.943], [4.195, 4.683, 12.834], [6.27, 8.581, 8.292], [0.687, 0.964, 6.68], [3.751, 10.163, 12.375], [1.466, 2.38, 9.785], [10.127, 7.461, 5.54], [1.274, 7.108, 11.301], [0.096, 8.623, 7.956], [5.405, 4.219, 6.319], [5.264, 4.507, 9.787], [1.073, 3.748, 7.509], [0.381, 2.865, 8.663], [3.674, 9.359, 5.474], [9.21, 3.288, 11.076], [3.021, 3.514, 5.646], [9.198, 9.256, 12.639], [0.8, 4.905, 5.185], [5.492, 5.664, 12.476], [8.983, 5.155, 14.548], [2.172, 9.862, 12.665], [0.868, 6.426, 5.753], [6.071, 3.103, 9.538], [1.425, 3.586, 5.934], [3.498, 0.993, 8.275], [4.831, 1.484, 5.579], [4.603, 10.494, 7.645], [7.043, 0.433, 9.441], [6.742, 6.724, 6.562], [9.913, 8.779, 6.494], [4.023, 2.496, 7.878], [3.538, 0.644, 9.858], [2.334, 3.015, 12.218], [10.161, 7.135, 11.26], [8.868, 4.615, 11.896], [6.857, 8.356, 6.806], [3.722, 4.279, 10.303], [1.9, 5.656, 11.767], [9.723, 3.604, 9.551], [5.973, 5.374, 10.961], [1.055, 6.288, 7.372], [3.001, 4.451, 11.752], [8.224, 5.382, 13.15], [1.317, 7.613, 8.262], [8.879, 8.047, 11.701], [0.813, 2.128, 5.531], [7.929, 8.481, 10.415], [2.126, 0.716, 7.423], [5.549, 1.306, 11.39], [1.432, 0.474, 11.706], [6.137, 9.443, 5.81], [7.973, 2.278, 11.077], [1.7, 7.296, 9.768], [4.53, 0.084, 11.039], [10.379, 2.532, 11.897], [5.176, 7.089, 13.008], [5.452, 5.758, 6.932], [6.667, 1.782, 10.304], [3.242, 7.932, 6.141], [4.287, 6.706, 6.326], [5.412, 9.297, 10.618], [4.372, 2.923, 6.334], [5.309, 5.519, 8.539], [1.316, 2.028, 11.366], [8.052, 6.942, 12.671], [1.769, 7.474, 19.441], [6.077, 4.586, 19.055], [2.566, 3.481, 21.81], [4.316, 4.895, 22.296], [3.968, 2.437, 17.708], [9.739, 10.463, 19.134], [4.316, 10.142, 22.309], [6.07, 6.007, 22.015], [5.959, 0.559, 19.457], [9.565, 3.477, 21.814], [0.816, 4.892, 22.296], [2.445, 5.527, 19.467], [2.52, 3.524, 18.755], [2.566, 0.755, 22.013], [9.411, 4.121, 18.991], [4.315, 8.768, 23.781], [0.432, 7.653, 17.682], [7.812, 3.52, 23.768], [2.594, 9.373, 19.386], [6.079, 6.646, 18.697], [9.567, 2.226, 23.398], [2.565, 8.729, 21.826], [4.313, 3.523, 23.766], [0.817, 10.141, 22.309], [7.98, 9.688, 15.13], [9.478, 8.536, 18.855], [0.937, 10.485, 20.249], [8.537, 5.886, 16.368], [3.774, 8.728, 17.918], [7.818, 4.893, 22.299], [0.816, 6.327, 23.826], [7.866, 10.48, 20.103], [4.317, 1.084, 23.826], [6.063, 3.483, 21.812], [6.064, 8.73, 21.826], [10.324, 2.184, 19.336], [7.879, 4.766, 20.157], [0.817, 1.083, 23.828], [0.819, 3.521, 23.766], [9.749, 3.196, 16.939], [2.566, 7.474, 23.405], [2.818, 1.051, 18.887], [7.822, 6.327, 23.829], [9.566, 0.75, 22.018], [6.068, 0.755, 22.015], [0.763, 4.658, 20.164], [6.769, 6.702, 15.94], [5.616, 2.514, 19.394], [9.899, 5.811, 18.059], [9.568, 6.005, 22.011], [9.564, 8.726, 21.824], [4.316, 6.328, 23.825], [6.896, 0.052, 16.397], [7.815, 10.14, 22.311], [6.067, 2.231, 23.396], [4.962, 4.144, 17.361], [1.69, 2.224, 20.024], [1.118, 9.599, 17.806], [1.76, 7.587, 15.82], [2.567, 2.231, 23.395], [4.428, 10.055, 20.211], [2.565, 6.007, 22.01], [4.064, 6.64, 16.12], [7.698, 4.489, 17.713], [5.45, 7.855, 17.207], [7.817, 1.082, 23.831], [9.568, 7.473, 23.405], [0.816, 8.768, 23.781], [6.068, 7.476, 23.407], [3.095, 1.977, 16.025], [7.812, 8.767, 23.782], [4.274, 5.111, 20.128], [5.324, 0.915, 17.522], [2.388, 5.099, 15.14], [1.451, 2.925, 14.944], [6.69, 9.334, 18.084], [7.699, 2.009, 15.813], [1.82, 8.34, 12.191], [9.601, 7.564, 16.178], [2.063, 5.892, 17.484], [10.087, 9.496, 14.654], [3.067, 10.049, 16.077], [8.932, 0.761, 17.408], [5.218, 4.891, 15.295], [6.62, 8.423, 13.947], [2.557, 6.298, 16.052], [6.664, 4.907, 13.408], [10.171, 1.425, 15.278], [7.554, 7.904, 19.865], [5.386, 9.352, 15.688], [9.157, 1.924, 16.303]]}, "structure_after_r2SCAN": {"cell_angstrom": [10.5, 10.5, 29.0], "elements": "O Si O O O O Si O O O Si O O O Si O O Si O Si O Si O O O Si O Si Si O Si Si O O O O Si O O O O O Si O O O O O Si Si Si Si O O O O O O O O Si O O Si Si Si O O Si O Si O O Hf O Hf Hf Hf Hf O Hf O Hf Hf O O Hf O Hf O Hf O Hf O O Hf O O O Hf O Hf O O O O O O O O O O Hf O O O O O O O O O O O Hf Hf Hf O Hf O O Hf O O O O Hf O Hf O Hf O O O O O Ca O O O O O Ca Ca O Ca Ca P O O Ca O P", "tags": "0101000010011010010001010111010000100011110111101101010110111110100100111122112212211212121122221111122122211221212221111222122111121211122221211111111111111111111", "positions_angstrom": [[2.121, 7.28, 5.169], [6.699, 9.354, 9.66], [10.264, 1.556, 7.904], [1.614, 10.303, 14.098], [2.691, 8.242, 7.658], [8.355, 8.876, 6.724], [4.831, 10.38, 6.053], [0.05, 10.174, 5.943], [4.114, 4.739, 12.804], [6.27, 8.581, 8.292], [0.687, 0.964, 6.68], [3.672, 10.175, 12.377], [1.465, 2.387, 9.764], [10.127, 7.461, 5.54], [1.209, 7.143, 11.318], [0.096, 8.623, 7.956], [5.405, 4.219, 6.319], [5.207, 4.541, 9.801], [1.073, 3.748, 7.509], [0.381, 2.865, 8.663], [3.674, 9.359, 5.474], [9.182, 3.341, 11.091], [3.021, 3.514, 5.646], [9.117, 9.333, 12.623], [0.8, 4.905, 5.185], [5.427, 5.709, 12.468], [8.867, 5.513, 14.567], [2.063, 9.918, 12.635], [0.868, 6.426, 5.753], [5.989, 3.126, 9.586], [1.425, 3.586, 5.934], [3.498, 0.993, 8.275], [4.831, 1.484, 5.579], [4.603, 10.494, 7.645], [6.969, 0.484, 9.444], [6.742, 6.724, 6.562], [9.913, 8.779, 6.494], [4.023, 2.496, 7.878], [3.544, 0.65, 9.853], [2.324, 3.032, 12.141], [10.097, 7.185, 11.286], [8.833, 4.644, 11.975], [6.857, 8.356, 6.806], [3.65, 4.373, 10.267], [1.801, 5.671, 11.765], [9.723, 3.627, 9.56], [5.918, 5.426, 10.962], [1.055, 6.288, 7.372], [2.926, 4.486, 11.721], [8.119, 5.516, 13.136], [1.317, 7.613, 8.262], [8.816, 8.12, 11.688], [0.813, 2.128, 5.531], [7.93, 8.563, 10.363], [2.126, 0.716, 7.423], [5.517, 1.311, 11.439], [1.382, 0.475, 11.581], [6.137, 9.443, 5.81], [7.93, 2.342, 11.075], [1.652, 7.318, 9.781], [4.491, 0.099, 11.066], [10.351, 2.562, 11.883], [5.042, 7.099, 13.072], [5.452, 5.758, 6.932], [6.614, 1.818, 10.341], [3.242, 7.932, 6.141], [4.287, 6.706, 6.326], [5.398, 9.316, 10.649], [4.372, 2.923, 6.334], [5.309, 5.519, 8.539], [1.285, 2.049, 11.348], [7.889, 7.037, 12.564], [1.359, 8.074, 19.287], [5.658, 5.178, 18.939], [2.144, 4.182, 21.673], [3.894, 5.596, 22.159], [3.554, 3.063, 17.576], [9.332, 11.02, 19.016], [3.894, 10.844, 22.172], [5.648, 6.708, 21.879], [5.544, 1.131, 19.243], [9.142, 4.179, 21.677], [0.394, 5.594, 22.159], [2.039, 6.127, 19.36], [2.133, 4.117, 18.695], [2.143, 1.456, 21.876], [9.001, 4.709, 18.969], [3.892, 9.47, 23.644], [-0.071, 8.225, 17.618], [7.39, 4.221, 23.632], [2.174, 9.978, 19.25], [5.664, 7.239, 18.542], [9.144, 2.928, 23.261], [2.143, 9.43, 21.689], [3.89, 4.224, 23.63], [0.395, 10.842, 22.172], [7.597, 10.243, 14.907], [8.999, 9.088, 18.789], [0.532, 11.107, 20.125], [8.134, 6.371, 16.274], [3.366, 9.361, 17.775], [7.396, 5.594, 22.162], [0.393, 7.028, 23.69], [7.434, 11.112, 19.956], [3.894, 1.785, 23.689], [5.641, 4.184, 21.675], [5.641, 9.432, 21.689], [9.914, 2.785, 19.251], [7.46, 5.494, 20.039], [0.394, 1.784, 23.691], [0.396, 4.223, 23.63], [9.394, 3.691, 16.824], [2.144, 8.175, 23.268], [2.386, 1.644, 18.725], [7.399, 7.028, 23.692], [9.144, 1.451, 21.881], [5.646, 1.457, 21.878], [0.323, 5.324, 20.036], [6.365, 7.194, 15.805], [5.213, 3.096, 19.222], [9.503, 6.333, 17.917], [9.145, 6.706, 21.874], [9.142, 9.428, 21.688], [3.894, 7.029, 23.688], [6.501, 0.596, 16.182], [7.392, 10.842, 22.174], [5.644, 2.932, 23.26], [4.534, 4.787, 17.244], [1.29, 2.796, 19.912], [0.597, 10.193, 17.736], [1.221, 8.14, 15.8], [2.145, 2.933, 23.258], [4.0, 10.711, 20.067], [2.142, 6.708, 21.874], [3.599, 7.315, 15.968], [7.313, 4.993, 17.638], [5.023, 8.443, 17.064], [7.394, 1.783, 23.694], [9.145, 8.174, 23.268], [0.394, 9.47, 23.644], [5.646, 8.177, 23.27], [2.601, 2.663, 15.936], [7.389, 9.468, 23.646], [3.879, 5.764, 20.008], [4.889, 1.516, 17.28], [1.968, 5.755, 14.985], [0.809, 3.732, 15.194], [6.257, 9.936, 17.914], [7.336, 2.549, 15.662], [1.768, 8.37, 12.205], [9.093, 8.108, 16.11], [1.716, 6.397, 17.374], [9.784, 9.975, 14.598], [2.766, 10.756, 15.954], [8.51, 1.288, 17.29], [4.71, 5.54, 15.138], [6.338, 8.731, 13.855], [2.107, 6.911, 15.955], [6.582, 5.003, 13.43], [9.799, 1.921, 15.179], [7.079, 8.461, 19.796], [5.022, 9.861, 15.499], [8.772, 2.428, 16.187]]}, "run_times": ["melt and quench of 2 cells with the learned potential PET-MAD, 64 runs (163 atoms): 2,156 to 5,299 s each on 4 vCPUs (AMD EPYC, Intel Xeon).", "r²SCAN relaxation, 128 runs (163 atoms): 114 to 1,486 s each on 16 vCPUs (AMD EPYC, Intel Xeon).", "HSE06 single point, 4 runs (163 atoms): 415 to 686 s each on 16 vCPUs (AMD EPYC, Intel Xeon)."]}